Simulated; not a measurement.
{"what": "the Si 2p, In 3d and O 1s XPS lines at a defect", "defect": "a vacancy of O", "place": "0.4 Å into the amorphous SiO₂ from interface 1, amorphous InGaZnO₄ under amorphous SiO₂", "stack": "amorphous SiO₂ on amorphous InGaZnO₄ (model 2)", "series": ["XPS lines: the O vacancy in a stack of amorphous SiO₂ on amorphous InGaZnO₄ (model 2), by its depth at interface 1, amorphous InGaZnO₄ under amorphous SiO₂"], "model": "The clean cell has 245 atoms and is 11.0 × 11.0 Å in the plane. It repeats 14 Å of amorphous InGaZnO₄ and 13 Å of amorphous SiO₂, with no vacuum. The periodic stack has 14 Å of amorphous InGaZnO₄ and 13 Å of amorphous SiO₂, with two abrupt interfaces and no hydrogen. Both glasses were melted and quenched together, with walls to keep their cations from mixing, on the learned potential NEP89, and then annealed on the learned potential PET-MAD, while a restraint kept the layers from polarising along the normal. This one was chosen from 8 that r²SCAN relaxed, by their energies, gaps, built-in fields and odd coordinations. r²SCAN aged it by keeping whichever of 280 local disturbances lowered it, and relaxed its atoms and its period at a fixed area. It is one model of many possible local structures.", "method": "XPS binding energies by ΔSCF in VASP 6.6.1, with plane waves to 420 eV and PAW potentials, in the screened hybrid HSE06, the meta-GGA r²SCAN and the GGA PBEsol, each self-consistent. A binding energy is the total energy with one core electron taken from one atom, less the ground state's, with the atoms held. The valence electrons relax about the hole. The hole is spherical and has no spin, and the other core electrons are frozen, so there are no multiplets, spin–orbit splittings, satellites or widths. The structures were relaxed beforehand in our DFT code's HSE06. The runs have the one k-point (¼, ¼, ¼). The electron leaves the cell, and the hole's periodic images are removed by this study's own solution of Komsa and Pasquarello's model, with the layers' calculated optical permittivities. That leaves a lone hole at its nearest interface, with the thick layer on each side going on for ever, and with any layer of under 8.5 Å between them as it is. No layer has free carriers. The defect has the lowest form that a search found near its site, from starts that were built by rule or proposed by learned potentials. It's named as it was built, and its bonds show what it became. Only a few of the added and near atoms have a hole. Most near ones were picked for a bond to an added atom or for the largest change of their potential in our DFT code, so they aren't typical. Each charge has the spin that a search for lower electronic states found in our DFT code, and keeps it with the hole. Of the charges that stayed at the defect, those given are up to three that HSE06 has lowest as the Fermi level crosses the upper half of the gap of amorphous InGaZnO₄, with the one at its top, and the neutral one of a bare O vacancy. None under −4 was tried, and those over +4 only for some impurities and added protons. The defect's own images are removed by that model too, with static permittivities, and its cell is lined up with the clean stack at the far atoms. The PAW files are Ga_d, In_d, O, Si_GW and Zn. VASP's warning from BRMIX comes once, as a charged cell's run starts from neutral atoms' densities, and is harmless there. Where mixing didn't settle, a run went on by direct minimisation, and any error from FEXCP is that first try's.", "known_errors": "Against measurements, this study's HSE06 values (r²SCAN's at metals) were off on average by 0.32 eV (28.4%) in 55 shifts of atoms at interfaces or defects (with the right sign in 50 of the 51 of 0.3 eV or more), 0.33 eV (12.1%) in 16 shifts between layers (with the right sign in 16 of the 16 of 0.3 eV or more) and 0.42 eV (42% of a typical shift of 1 eV) in 38 lines counted from another element's or from a metal's Fermi level. Our marks are 25% with nine right signs in ten for each of the first two groups, and 0.5 eV for the third. By those, the first misses. Without GeO₂'s values, whose miss led us to change Ge's PAW file, the first group was 0.29 eV (26.6%) off, and the first misses. 49 more measured values have no calculated one. A measured peak's assignment to a bonding is itself often inferred, and some were measured on another shell, as Ga's and Ge's 3d. Of the shifts in the first two groups, Si's 36 were 0.20 eV (10.8%) off; In's 2 were 0.20 eV (41%) off, too small; O's 12 were 0.50 eV (32.1%) off. As a test of the frozen core, HSE06's shifts between gas molecules were set against all-electron ΔSCF in PySCF: Si 2p was, on average over 5 shifts, 0.26 eV (12%) too large; In 3d was, in one shift, within 0.01 eV (1%); O 1s was, on average over 15 shifts, 0.02 eV (1%) off. In r²SCAN, a cell of twice the area moved six shifts in three clean stacks by up to 0.04 eV (4% of a shift of 1 eV), and a 4 × 4 mesh of k-points by up to 0.01. A shift between two layers includes this model's interface dipole. Its error can only be judged from the band offsets, which have the functional's own error too. In our DFT code's HSE06 its barrier for holes from amorphous InGaZnO₄ into amorphous SiO₂, as a mean over its interfaces, is 0.48 eV (30%) under one laboratory's measurement. Over this study's defects the size checks average 0.02, 0.03 and 0.07 eV at charges 0, ±1 and ±2 (about 9, 3 and 6% of the initial-state changes), though far-reaching forms have none. At ±3 and ±4, where few have one, the correction for the defect's images averages 0.4 eV (25%). No higher charge has one, so those are the least sure. ", "notes": ["With the defect in charge +2, 9 bonds beyond the defect's own atoms have formed or broken, so the changes include a rearrangement of the stack.", "With the defect in charge 0, 5 bonds beyond the defect's own atoms have formed or broken, so the changes include a rearrangement of the stack.", "No value is given where a run didn't converge or gave no result. That is so in HSE06 for Si144 in charge +2.", "No value is given where the hole pulls an empty level under the filled ones, and draws electrons into it, which sudden photoemission need not do. That is so in r²SCAN and PBEsol for Si144 in charge +2, and in PBEsol for In33 in charge +2 and O195 in charge +2.", "A hole and its periodic images can pull an empty level under the filled ones, and the lowest state then has electrons in that level, which sudden photoemission need not put there. Where that happened or was likely, or the run didn't settle, the value is instead that of the state which direct minimisation reaches from the ground state's orbitals, with no empty bands, of which VASP warns. That is so in r²SCAN for In33 in charge +2 and O195 in charge +2."], "conventions": "A shift is positive where the binding energy is higher, and counts from a layer's mean line in the clean stack: Si 2p from that of the amorphous SiO₂ and In 3d and O 1s from that of the amorphous InGaZnO₄. A mean line is that of the layer's regular inner atoms, with their mean initial state and the mean screening of up to three of them. A shift's initial-state part is that of the core's Kohn–Sham level in the ground state, and its final-state part is the rest, which comes from how the hole is screened. Each binding energy is calculated as a difference from the same line in a gas, and put on an absolute scale by the measured Si 2p at 107.3 eV in SiH₄ (as given in Ozaki, arXiv:1607.05544, 2016) and O 1s at 539.9 eV in H₂O (as given in Huang, J. Chem. Theory Comput., 20, 7990, 2024). A shift uses no measured value. The valence edge of amorphous InGaZnO₄ is its bulk's, at the layer's middle in the clean stack, in each functional's own bands, and a crystal's includes spin–orbit coupling. Its distance from this cell's last filled level is our DFT code's, with r²SCAN's for PBEsol. A measurement from the Fermi level is higher by that level's height over the edge. An IAO charge is an atom's charge in our DFT code's intrinsic atomic orbitals, in HSE06, without the hole. Atoms keep their numbers in the clean stack. A depth counts from the plane that divides two layers, which an interface's own atoms can lie on either side of. Interface 1 is amorphous InGaZnO₄ under amorphous SiO₂. Interface 2 is amorphous InGaZnO₄ over amorphous SiO₂. Added atoms follow the last. A change is an atom's binding energy with the defect, less its own in the clean stack. Places in Å count from the defect's centre, with z across the layers.", "mean_lines_of_the_clean_stack": [{"line": "In 3d", "layer": "amorphous InGaZnO₄", "inner_atoms": 8, "of_which_a_hole_counts_in_the_mean": 3, "shift_eV": "the zero", "In 3d binding energy from the valence edge of amorphous InGaZnO₄, less that of gaseous InCl₃ from the vacuum, eV": {"HSE06": -10.94, "r²SCAN": -10.19, "PBEsol": -9.98}, "standard_deviation_of_their_initial_state_shifts_in_PBEsol_eV": 0.25, "slope_of_the_layer's_initial_state_shifts_along_z_in_PBEsol_eV_per_nm": -0.07, "part of the line that is screening by the other layers, in the continuum model, eV": 0.05}, {"line": "O 1s", "layer": "amorphous InGaZnO₄", "inner_atoms": 46, "of_which_a_hole_counts_in_the_mean": 3, "shift_eV": "the zero", "O 1s binding energy from the valence edge of amorphous InGaZnO₄, eV": {"HSE06": 527.93, "r²SCAN": 528.75, "PBEsol": 529.07}, "standard_deviation_of_their_initial_state_shifts_in_PBEsol_eV": 0.33, "slope_of_the_layer's_initial_state_shifts_along_z_in_PBEsol_eV_per_nm": -0.07, "part of the line that is screening by the other layers, in the continuum model, eV": 0.04}, {"line": "Si 2p", "layer": "amorphous SiO₂", "inner_atoms": 18, "of_which_a_hole_counts_in_the_mean": 3, "shift_eV": "the zero", "Si 2p binding energy from the valence edge of amorphous InGaZnO₄, eV": {"HSE06": 100.71, "r²SCAN": 101.47, "PBEsol": 101.47}, "standard_deviation_of_their_initial_state_shifts_in_PBEsol_eV": 0.28, "slope_of_the_layer's_initial_state_shifts_along_z_in_PBEsol_eV_per_nm": -0.48, "part of the line that is screening by the other layers, in the continuum model, eV": -0.09}, {"line": "O 1s", "layer": "amorphous SiO₂", "inner_atoms": 34, "of_which_a_hole_counts_in_the_mean": 3, "shift_eV": {"HSE06": 1.82, "r²SCAN": 1.83, "PBEsol": 1.73}, "O 1s binding energy from the valence edge of amorphous InGaZnO₄, eV": {"HSE06": 529.75, "r²SCAN": 530.58, "PBEsol": 530.8}, "standard_deviation_of_their_initial_state_shifts_in_PBEsol_eV": 0.21, "slope_of_the_layer's_initial_state_shifts_along_z_in_PBEsol_eV_per_nm": -0.48, "part of the line that is screening by the other layers, in the continuum model, eV": -0.09}], "the_same_atoms_in_the_clean_stack": [{"atom": "Si144", "place": "1.7 Å into the amorphous SiO₂ from interface 1", "bonds_angstrom": {"O243": 1.591, "O195": 1.619, "O184": 1.619, "O241": 1.646}, "iao_charge": 1.8, "Si 2p shift, eV": {"HSE06": 0.17, "r²SCAN": 0.15, "PBEsol": 0.1}, "parts_of_PBEsol's_shift_eV": {"initial_state": 0.32, "final_state": -0.22}}, {"atom": "In33", "place": "1.3 Å into the amorphous InGaZnO₄ from interface 1", "bonds_angstrom": {"O106": 2.097, "O122": 2.111, "O79": 2.151, "O241": 2.169, "O78": 2.19, "O186": 2.351}, "iao_charge": 1.25, "In 3d shift, eV": {"HSE06": 0.2, "r²SCAN": 0.19, "PBEsol": 0.19}, "parts_of_PBEsol's_shift_eV": {"initial_state": -0.03, "final_state": 0.22}}, {"atom": "O204", "place": "1.7 Å into the amorphous SiO₂ from interface 1", "bonds_angstrom": {"Si164": 1.622, "Si157": 1.638}, "bond_angles_degrees": [138], "iao_charge": -0.91, "O 1s shift, eV": {"HSE06": 1.62, "r²SCAN": 1.62, "PBEsol": 1.5}, "parts_of_PBEsol's_shift_eV": {"initial_state": -0.12, "final_state": 1.62}}, {"atom": "O195", "place": "2.9 Å into the amorphous SiO₂ from interface 1", "bonds_angstrom": {"Si153": 1.611, "Si144": 1.619}, "bond_angles_degrees": [146], "iao_charge": -0.91, "O 1s shift, eV": {"HSE06": 2.33, "r²SCAN": 2.33, "PBEsol": 2.15}, "parts_of_PBEsol's_shift_eV": {"initial_state": 0.5, "final_state": 1.65}}], "with_the_defect": [{"charge": "+2", "net_spin_moment_mu_B": 0, "Fermi levels at which our DFT code's HSE06 has it lowest of the charges that stayed at the defect, in eV over the valence edge of amorphous InGaZnO₄ where that layer comes nearest, in a gap of 2.62 eV": [0.0, 1.55], "place": "0.4 Å into the amorphous SiO₂ from interface 1", "new_bonds_angstrom": {"In28–O76": 2.19, "In28–O134": 2.16, "In28–O204": 2.28, "In28–O233": 2.28, "In36–O192": 2.15, "In40–O80": 2.44, "Zn56–O77": 2.11, "Zn59–O89": 2.1, "Zn59–O131": 2.05}, "broken_bonds_angstrom": {"In28–O113": 3.43, "In28–O207": 3.69, "In34–O192": 3.38, "Zn56–O233": 3.35, "Zn59–O86": 3.15, "Zn59–O109": 2.78}, "atoms_with_a_hole": [{"atom": "Si144", "which": "2.1 Å from the defect's centre", "place": "2.0 Å into the amorphous SiO₂ from interface 1", "bonds_angstrom": {"O195": 1.543, "O243": 1.553, "O184": 1.556}, "bond_angles_degrees": [119, 120, 121], "iao_charge": 1.9}, {"atom": "In33", "which": "2.4 Å from the defect's centre", "place": "1.4 Å into the amorphous InGaZnO₄ from interface 1", "bonds_angstrom": {"O106": 2.034, "O122": 2.064, "O78": 2.105, "O79": 2.126, "O186": 2.344}, "iao_charge": 1.28, "In 3d shift, eV": {"HSE06": 1.28, "r²SCAN": 1.2}, "change_eV": {"HSE06": 1.08, "r²SCAN": 1.02}}, {"atom": "O204", "which": "4.9 Å from the defect's centre", "place": "1.8 Å into the amorphous SiO₂ from interface 1", "bonds_angstrom": {"Si164": 1.671, "Si157": 1.721, "In28": 2.276}, "bond_angles_degrees": [94, 128, 139], "iao_charge": -0.88, "O 1s shift, eV": {"HSE06": 3.15, "r²SCAN": 3.08, "PBEsol": 2.84}, "parts_of_PBEsol's_shift_eV": {"initial_state": 1.67, "final_state": 1.17}, "change_eV": {"HSE06": 1.52, "r²SCAN": 1.46, "PBEsol": 1.35}, "parts_of_PBEsol's_change_eV": {"initial_state": 1.8, "final_state": -0.45}}, {"atom": "O195", "which": "2.4 Å from the defect's centre", "place": "2.8 Å into the amorphous SiO₂ from interface 1", "bonds_angstrom": {"Si144": 1.543, "Si153": 1.66}, "bond_angles_degrees": [160], "iao_charge": -0.88, "O 1s shift, eV": {"HSE06": 4.32, "r²SCAN": 4.28}, "change_eV": {"HSE06": 1.99, "r²SCAN": 1.95}}], "near_atoms_angstrom": {"Si144": [-0.16, 1.4, 1.61], "In33": [1.6, 0.06, -1.78], "O195": [-0.13, 0.08, 2.41], "O184": [-1.5, 1.91, 1.02], "O78": [0.03, 1.36, -2.28], "O243": [1.19, 2.06, 1.21], "O207": [-1.33, -2.12, 1.77], "O186": [2.58, -1.73, -0.62], "O79": [2.91, 1.16, -0.51], "O106": [0.77, -1.53, -2.74], "Si153": [-0.59, -1.4, 3.0], "Si174": [2.79, 1.58, 1.04], "O113": [-2.45, -0.46, -2.35], "O180": [-3.48, 0.23, 0.77], "O210": [2.95, 0.45, 2.17], "Ga17": [-1.52, 0.81, -3.29], "Zn44": [1.47, -2.97, -1.73], "In28": [-4.57, -1.49, 0.13], "O204": [4.53, -1.37, 1.39]}, "PBEsol's initial-state changes of the near atoms' lines, with no hole, eV": {"Si144 2p": 2.34, "In33 3d": 1.08, "O195 1s": 1.85, "O184 1s": 2.05, "O78 1s": 0.78, "O243 1s": 2.22, "O207 1s": -0.35, "O186 1s": 0.9, "O79 1s": 1.21, "O106 1s": 0.76, "Si153 2p": 0.72, "Si174 2p": 1.31, "O113 1s": -0.04, "O180 1s": 0.76, "O210 1s": 1.46, "Ga17 2p": 0.44, "Zn44 2p": 0.65, "In28 3d": 0.21}}, {"charge": "0", "net_spin_moment_mu_B": 0, "Fermi levels at which our DFT code's HSE06 has it lowest of the charges that stayed at the defect, in eV over the valence edge of amorphous InGaZnO₄ where that layer comes nearest, in a gap of 2.62 eV": [1.55, 2.62], "place": "0.4 Å into the amorphous SiO₂ from interface 1", "new_bonds_angstrom": {"In28–O76": 2.22, "In28–O134": 2.19, "In28–O204": 2.26, "In28–O233": 2.25, "In33–Si144": 2.65, "In36–O192": 2.17, "Zn56–O77": 2.11, "Zn59–O131": 2.22}, "broken_bonds_angstrom": {"In28–O113": 3.51, "In28–O207": 3.66, "In33–O186": 2.73, "In34–O192": 2.96, "Zn56–O233": 3.39}, "atoms_with_a_hole": [{"atom": "Si144", "which": "1.3 Å from the defect's centre", "place": "1.2 Å into the amorphous SiO₂ from interface 1", "bonds_angstrom": {"O195": 1.617, "O243": 1.629, "O184": 1.637, "In33": 2.646}, "iao_charge": 1.4, "Si 2p shift, eV": {"HSE06": -1.08, "r²SCAN": -1.12, "PBEsol": -0.98}, "parts_of_PBEsol's_shift_eV": {"initial_state": -0.01, "final_state": -0.97}, "change_eV": {"HSE06": -1.25, "r²SCAN": -1.27, "PBEsol": -1.07}, "parts_of_PBEsol's_change_eV": {"initial_state": -0.33, "final_state": -0.74}}, {"atom": "In33", "which": "1.9 Å from the defect's centre", "place": "1.1 Å into the amorphous InGaZnO₄ from interface 1", "bonds_angstrom": {"O106": 2.119, "O122": 2.238, "O78": 2.248, "O79": 2.363, "Si144": 2.646}, "iao_charge": 0.84, "In 3d shift, eV": {"HSE06": -0.03, "r²SCAN": -0.02, "PBEsol": -0.02}, "parts_of_PBEsol's_shift_eV": {"initial_state": 0.02, "final_state": -0.04}, "change_eV": {"HSE06": -0.22, "r²SCAN": -0.21, "PBEsol": -0.21}, "parts_of_PBEsol's_change_eV": {"initial_state": 0.05, "final_state": -0.26}}, {"atom": "O204", "which": "5.1 Å from the defect's centre", "place": "1.8 Å into the amorphous SiO₂ from interface 1", "bonds_angstrom": {"Si164": 1.665, "Si157": 1.729, "In28": 2.263}, "bond_angles_degrees": [93, 129, 138], "iao_charge": -0.88, "O 1s shift, eV": {"HSE06": 2.34, "r²SCAN": 2.32, "PBEsol": 2.16}, "parts_of_PBEsol's_shift_eV": {"initial_state": 0.94, "final_state": 1.22}, "change_eV": {"HSE06": 0.72, "r²SCAN": 0.7, "PBEsol": 0.67}, "parts_of_PBEsol's_change_eV": {"initial_state": 1.06, "final_state": -0.39}}, {"atom": "O195", "which": "2.1 Å from the defect's centre", "place": "2.5 Å into the amorphous SiO₂ from interface 1", "bonds_angstrom": {"Si153": 1.601, "Si144": 1.617}, "bond_angles_degrees": [159], "iao_charge": -0.91, "O 1s shift, eV": {"HSE06": 1.57, "r²SCAN": 1.6, "PBEsol": 1.51}, "parts_of_PBEsol's_shift_eV": {"initial_state": 0.05, "final_state": 1.46}, "change_eV": {"HSE06": -0.76, "r²SCAN": -0.73, "PBEsol": -0.65}, "parts_of_PBEsol's_change_eV": {"initial_state": -0.45, "final_state": -0.2}}], "near_atoms_angstrom": {"Si144": [0.15, 1.0, 0.85], "In33": [1.17, 0.26, -1.47], "O195": [-0.01, -0.05, 2.07], "O184": [-1.29, 1.77, 0.75], "O243": [1.32, 2.05, 1.3], "O106": [0.7, -1.42, -2.68], "O207": [-1.19, -2.3, 1.74], "Si153": [-0.45, -1.39, 2.84], "O78": [0.0, 1.69, -2.74], "O79": [3.08, 1.2, -0.44], "O180": [-3.3, 0.12, 0.75], "O186": [2.81, -1.77, -0.67], "Si151": [-2.7, 1.43, 1.51], "O113": [-2.43, -0.44, -2.44], "Si174": [2.89, 1.67, 1.09], "Zn44": [1.57, -2.82, -1.71], "Zn58": [-3.5, 0.72, -1.24], "In28": [-4.43, -1.57, 0.21], "O204": [4.66, -1.4, 1.42]}, "PBEsol's initial-state changes of the near atoms' lines, with no hole, eV": {"Si144 2p": -0.33, "In33 3d": 0.05, "O195 1s": -0.45, "O184 1s": -0.01, "O243 1s": -0.35, "O106 1s": -0.1, "O207 1s": -1.38, "Si153 2p": -0.51, "O78 1s": 0.1, "O79 1s": -0.3, "O180 1s": -0.11, "O186 1s": -0.42, "Si151 2p": 0.11, "O113 1s": -0.56, "Si174 2p": -0.23, "Zn44 2p": -0.14, "Zn58 2p": 0.1, "In28 3d": -0.39}}], "agreement_of_the_functionals_on_the_changes": {"margin": 0.1, "all methods": {"on_each_atom's_sign": {"agree": 7, "disagree": 0}, "on_each_pair's_order": {"agree": 21, "disagree": 0}}, "r²SCAN against HSE06": {"on_each_atom's_sign": {"agree": 7, "disagree": 0}, "on_each_pair's_order": {"agree": 21, "disagree": 0}, "mean_difference": -0.0229, "mean_absolute_difference_as_percent_of_the_mean_size": 3.2, "mean_absolute_difference_in_changes_between_atoms_as_percent_of_their_mean_size": 2.8}, "PBEsol against HSE06": {"on_each_atom's_sign": {"agree": 5, "disagree": 0}, "on_each_pair's_order": {"agree": 10, "disagree": 0}, "mean_difference": 0.016, "mean_absolute_difference_as_percent_of_the_mean_size": 11.6, "mean_absolute_difference_in_changes_between_atoms_as_percent_of_their_mean_size": 12.3}}, "median minutes for one hole on 32 CPUs, with each functional starting from the last one's orbitals": {"PBEsol": 6.9, "r²SCAN": 6.2, "HSE06": 70.2}, "run_times": ["single points of the ground state in VASP, in PBEsol, then r²SCAN, then HSE06, 3 runs (244 to 245 atoms): 4,567 to 5,876 s each on 32 vCPUs (AMD EPYC).", "single points with a core hole in VASP, in PBEsol, then r²SCAN, then HSE06, 24 runs (244 to 245 atoms): 3,062 to 8,987 s each on 32 vCPUs (AMD EPYC, Intel Xeon).", "single points with a core hole in VASP, in PBEsol, then r²SCAN (244 atoms): 2,398 s on 32 vCPUs (Intel Xeon).", "single points with a core hole and no empty bands in VASP, from PBEsol's ground state, in PBEsol, then r²SCAN, 2 runs (244 atoms): 778 to 1,927 s each on 32 vCPUs (AMD EPYC, Intel Xeon)."]}